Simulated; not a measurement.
{"formula": "Mn2SnBr6", "space_group": "C2/m", "property": "relaxed structure and formation energy", "method": {"name": "r²SCAN+U+rVV10 (U = 1.7 eV on Mn)", "program": "dft", "known_error": "On oxides and halides with a U in our tests, it missed measured formation enthalpies by 0.03 eV per atom and volumes by 2% on average. Its competing phases and elements may have used any of our builds. Put on one zero, their energies agreed within 0.13 meV per atom in nine of ten, but about one magnetic run in fifty ended in another state."}, "notes": ["A learned potential took the relaxation's first steps, and DFT finished it. No distortion of lower symmetry was looked for, except any that an order of spins or orbitals brings, so the crystal may be unstable against one.", "The values with spin–orbit coupling rest on a further run, with no atom moved and the spins started along c. All the others leave it out.", "The hull is built from a list of measured and predicted phases of these elements, in the same method. Most of those were relaxed by a learned potential and then loosely by DFT, which in a few left the potential's cell as it was.", "The energies of the metals with a U, and of O₂, F₂ and Cl₂, each have a shift that is fitted to measured formation enthalpies.", "A label such as Br1 counts that element's sites, in the structure's order.", "Our list of phases has no other structure of this formula, so none was compared.", "Its gap is called direct or indirect in the zone of the magnetic cell, which is twice as large as the crystal's primitive cell and folds its bands.", "In our tests on five chlorides and bromides, the gap in r²SCAN with a U was up to 1.5 eV too narrow.", "r²SCAN+U+rVV10 can choose the wrong magnetic order, or give one to a crystal that really has none."], "values": {"formation_energy_eV_per_atom": -1.087, "energy_above_hull_meV_per_atom": 30, "band_gap_eV": 2.74, "gap_is_direct": false, "least_direct_gap_eV": 3.05, "density_g_per_cm3": 4.44, "volume_Å3_per_atom": 29.43, "magnetic_order": "antiferromagnetic", "kind_of_order_is_decided_in_this_method": true, "net_moment_μB_per_formula_unit": 0.0, "formation_energy_with_spin_orbit_eV_per_atom": -1.08, "band_gap_with_spin_orbit_eV": 2.69, "dimensions_of_bonding": 2, "is_polar": false, "nearest_neighbours_Å": {"Mn–Br": 2.69, "Sn–Br": 2.96}, "neighbours": {"Mn": "6 Br (2 at 2.69 and 4 at 2.72 Å) [MnBr₆ octahedron, angles 87 to 94°]", "Sn": "6 Br (4 at 2.96 and 2 at 2.97 Å) [SnBr₆ octahedron, angles 82 to 98°]", "Br1": "2 Mn at 2.72 Å and 1 Sn at 2.97 Å", "Br2": "3 Mn (1 at 2.69 and 2 at 2.72 Å)", "Br3": "1 Mn at 2.69 Å and 2 Sn at 2.96 Å"}, "shortest_distances_of_other_pairs_Å": {"Mn–Mn": 3.9, "Sn–Sn": 3.97}, "lowest_mixture_of_other_formulas": [{"formula": "MnBr2", "space_group": "P-3m1", "share_of_atoms": 0.667, "formation_energy_eV_per_atom": -1.259, "structure_is_from": "the Materials Project"}, {"formula": "SnBr2", "space_group": "Pnma", "share_of_atoms": 0.333, "formation_energy_eV_per_atom": -0.832, "structure_is_from": "the Materials Project"}], "energy_above_that_mixture_meV_per_atom": 30}, "structure": {"cell": {"a": 16.908, "b": 3.965, "c": 8.027, "beta": 100.15}, "sites": [["Mn", "4i", 0.3298, 0, 0.657], ["Sn", "2a", 0, 0, 0], ["Br", "4i", 0.1772, 0, 0.1137], ["Br", "4i", 0.1685, 0, 0.5751], ["Br", "4i", 0.4915, 0, 0.724]], "relaxed_in": "r²SCAN+U+rVV10 (U = 1.7 eV on Mn)", "before_relaxation": {"source": "a calculated one from the Alexandria database", "space_group": "C2/m", "cell": {"a": 17.987, "b": 4.004, "c": 8.609, "beta": 105.22}, "sites": [["Mn", "4i", 0.3294, 0, 0.6567], ["Sn", "2a", 0, 0, 0], ["Br", "4i", 0.1725, 0, 0.1284], ["Br", "4i", 0.1741, 0, 0.5605], ["Br", "4i", 0.4845, 0, 0.735]]}}, "notes_on_the_results": {"notes": ["Through its 6 Br, Mn shares edges with 4 Mn and 2 Sn. Through its 6 Br, Sn shares edges with 4 Mn and 2 Sn.", "The strongest bonds, judged by their lengths, form layers, and the shortest contact between those is Br–Br at 3.66 Å.", "The formation energy is relative to Mn's fitted energy, grey Sn and solid Br₂.", "Occupations of the d shells' natural orbitals, out of 1 for each spin, with U = 1.7 eV on Mn: Mn, majority 1.00 × 5 and minority 0.10 × 2, 0.02 × 3."]}, "run_times": {"relaxation_and_ground_state": ["The learned potential PET-OMat, first guess at the structure, which DFT may not use (9 atoms): 9 s on 4 vCPUs (Intel Xeon).", "r²SCAN+U+rVV10 single point, 13 runs (spin-polarised): from 6 s (9 atoms, 25 k-points, light settings) to 9 s (18 atoms, 12 k-points, light settings) on 4 vCPUs (AMD EPYC), summing to 97 s.", "r²SCAN+U+rVV10 single point, 12 runs (spin-polarised, light settings): from 5 s (18 atoms, 18 k-points) to 23 s (36 atoms, 32 k-points) on 16 vCPUs, summing to 1.8 min.", "r²SCAN+U+rVV10 relaxation, 4 runs (spin-polarised): from 5 s (9 atoms, 36 k-points, 2 steps) to 18 s (18 atoms, 80 k-points, 2 steps) on 16 vCPUs (AMD EPYC), summing to 47 s.", "r²SCAN+U+rVV10 single point with band energies, 6 runs (18 atoms, spin-polarised): from 12 s (15 k-points, bands at 14 k-points) to 24 s (80 k-points, bands at 37 k-points) on 16 vCPUs (AMD EPYC), summing to 1.9 min.", "r²SCAN+U+rVV10+SOC single point with band energies (18 atoms, 15 k-points, bands at 14 k-points): 29 s on 16 vCPUs (AMD EPYC).", "Together these used 87 vCPU-minutes."]}}